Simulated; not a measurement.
{"formula": "CrO(AsO4)", "space_group": "P2_1/c", "property": "magnetic ground state among collinear orders", "method": {"name": "r²SCAN+U+rVV10 (U = 1 eV on Cr)", "program": "dft", "known_error": "On oxides and halides with a U in our tests, it told rightly whether a magnet has a net moment or is an antiferromagnet in 158 of 184, missed measured ordered moments by 0.3 μB on average, and gave an order to 10 of 11 that really have none. Its competing phases and elements may have used any of our builds. Put on one zero, their energies agreed within 0.13 meV per atom in nine of ten, but about one magnetic run in fifty ended in another state."}, "notes": ["The moments are spins alone, and a site's is that within a sphere whose radius is about 0.4 of its atom's shortest bond.", "A label such as O1 counts that element's sites, in the structure's order.", "In our tests on oxides, the gap in r²SCAN with a U missed measured ones by 0.5 eV on average, and was about as often too wide as too narrow."], "caution": "Some of these results are doubtful; see the notes after them.", "values": {"magnetic_order": "ferromagnetic", "kind_of_order_is_decided_in_this_method": true, "net_moment_μB_per_formula_unit": 1.0, "magnetisation_T": 0.15, "site_moments_μB": {"Cr": 0.88, "O1": -0.24}, "list_of_orders": [{"order": "parallel spins", "energy_meV_per_magnetic_atom": 0}, {"order": "spins opposed in all of the Cr–Cr pairs at 3.42 Å, none at 4.59 Å and all at 5.66 Å", "energy_meV_per_magnetic_atom": 1.1}, {"order": "spins opposed in half of the Cr–Cr pairs at 3.42 Å, half at 4.59 Å and half at 5.66 Å", "energy_meV_per_magnetic_atom": 3.4}, {"order": "spins opposed in none of the Cr–Cr pairs at 3.42 Å, half at 4.59 Å and all at 5.66 Å", "energy_meV_per_magnetic_atom": 3.6}]}, "structure": {"cell": {"a": 6.236, "b": 7.985, "c": 8.81, "beta": 134.7}, "sites": [["Cr", "4e", 0.1161, 0.1703, 0.1595], ["As", "4e", 0.3853, 0.748, 0.8426], ["O", "4e", 0.0945, 0.1385, 0.6342], ["O", "4e", 0.1151, 0.6128, 0.6407], ["O", "4e", 0.242, 0.6261, 0.4066], ["O", "4e", 0.3212, 0.1355, 0.4426], ["O", "4e", 0.4847, 0.1333, 0.2363]], "relaxed_in": "r²SCAN+U+rVV10 (U = 1 eV on Cr)", "starting_structure": "a guess, made by putting other elements into another crystal's structure, and relaxing or resizing it with learned potentials"}, "ground_state": {"method": "r²SCAN+U+rVV10", "program": "dft", "energy_above_hull_meV_per_atom": 55}, "notes_on_the_results": {"notes": ["By their coarse meshes of k-points, the list's energies can be several meV off.", "The crystal's strongest bonds, judged by their lengths, formed layers before its relaxation, and now form a three-dimensional network.", "This is the lowest state found from 16 collinear starts. The list's distances and energies, per Cr, are from rougher runs with fewer k-points, on the structure relaxed from parallel spins. With the full k-points, and relaxed only where that promised a gain, the best other state lies 1.1 meV per Cr higher. The list leaves out further states, from +3.6 up.", "The electrons with a U may settle in several states, and this is the lowest that a search found in this cell."]}}